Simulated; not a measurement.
{"formula": "Sm", "space_group": "R-3m", "property": "sound speeds, the Debye temperature, and rough estimates of the thermal conductivity", "method": {"name": "Christoffel's equation for sound, starting from the crystal as relaxed in r²SCAN", "program": "VASP 6.6.1", "run_in": "r²SCAN", "by_quantity": ["Debye temperature, longitudinal speed of sound, transverse speed of sound: r²SCAN, from the elastic constants"], "in_general": "The elastic constants, from strained cells in the ground state's own method, give the speeds and the Debye temperature. Cahill's model gives the conductivity of a glass, and Slack's formula a rough one for the crystal, with no scattering calculated and the anharmonicity guessed from Poisson's ratio. In our test on 51 measured crystals, with r²SCAN's elastic constants, Slack's was typically off by a factor of 2.6, either way. The ground state's own program gives the stresses. Our own scripts fit the elastic constants to them, and apply the published formulas.", "caveats": ["Our PAW files hold the 4f electrons of Sm in the core, as those of a trivalent ion, so its 4f moments and levels are left out unless a method treats that shell by name."]}, "structure": {"cell": {"a": 3.681, "c": 26.466}, "sites": [["Sm", "3a", 0, 0, 0], ["Sm", "6c", 0, 0, 0.2225]], "relaxed_in": "r²SCAN", "starting_structure": "a measured one from the Crystallography Open Database"}, "values": {"longitudinal_sound_speed_of_a_polycrystal_in_km/s": 2.94, "shear_sound_speed_of_a_polycrystal_in_km/s": 1.74, "Debye_mean_of_the_sound_speeds_in_km/s": 1.92, "highest_sound_speed_in_any_direction_in_km/s": 3.13, "lowest_sound_speed_in_any_direction_in_km/s": 1.53, "acoustic_impedance_of_a_polycrystal_in_MRayl": 21.2, "Debye_temperature_from_the_elastic_constants_in_K": 175, "least_lattice_thermal_conductivity_at_300_K_by_Cahill's_model_in_W/(m_K)": 0.33, "lattice_thermal_conductivity_at_300_K_by_Slack's_formula_in_W/(m_K)": null}, "notes_on_the_results": {"notes": ["Sound, from the elastic constants by VASP's r²SCAN: in a polycrystal 2.94 km/s lengthwise and 1.74 in shear, from a bulk modulus of 33.3 GPa, a shear modulus of 21.8 GPa and a density of 7.23 g/cm³. Its acoustic impedance is 21.2 MRayl.", "The three waves' speeds in km/s are 3.02, 1.84 and 1.53 along a; 3.13, 1.62 and 1.62 along c. Over all directions they range from 1.53 to 3.13.", "Debye temperature: 175 K, from a mean speed of 1.92 km/s, which is over the single crystal's directions and weights the slowest waves most.", "Cahill's model gives 0.33 W/(m K) at 300 K for the conductivity that its lattice would have as a glass, which is roughly the least that it could have.", "In r²SCAN it is a metal, whose electrons carry and scatter heat, so Slack's estimate is left out."]}, "run_times": {"this_calculation": ["The learned potential PET-OMat, finite-difference Hessian to precondition DFT's relaxation, 5 runs (3 atoms): 8 to 9 s each on 4 vCPUs (Intel Xeon), summing to 43 s.", "VASP, r²SCAN relaxation in a fixed cell for the elastic constants, 5 runs (3 atoms, 20×20×20 k-mesh, spin-polarised): from 10 min (2 steps) to 56 min (3 steps) on 32 vCPUs (AMD EPYC), summing to 3.1 h.", "Together these used 100 vCPU-hours."]}}